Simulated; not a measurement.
{"formula": "Sc2S3", "space_group": "C2/m", "property": "point defect", "of": {"defect": "O on S's site", "site": ["S", "4i", 0.2622, 0, 0.7556]}, "method": {"name": "DD-RSH-CAM supercell at one k-point, with the atoms held where r²SCAN left them after a search in PBEsol, and corrected for its size", "program": "VASP 6.6.1, with our DFT code for the band gap and the permittivities, and pydefect 0.10.1 for the correction"}, "notes": ["An electron that might trap itself beside it wasn't sought. Only the nearest neighbours are listed, so longer bonds may be left out.", "The remaining notes are on the crystal's structure and ground state.", "The gap in r²SCAN is typically 20 to 30% too narrow, by our tests."], "caution": "Some of these results are doubtful; see the notes after them.", "values": {"host_band_gap_eV": 2.29, "stable_charges": [0], "transition_levels": []}, "structure": {"cell": {"a": 6.404, "b": 11.076, "c": 6.37, "beta": 109.55}, "sites": [["Sc", "2a", 0, 0, 0], ["Sc", "2d", 0, 0.5, 0.5], ["Sc", "4g", 0, 0.3328, 0], ["S", "4i", 0.2622, 0, 0.7556], ["S", "8j", 0.2487, 0.338, 0.7595]], "relaxed_in": "r²SCAN", "starting_structure": "a calculated one from the Materials Project"}, "ground_state": {"method": "r²SCAN", "program": "our DFT code", "energy_above_hull_meV_per_atom": 0, "magnetic_order": "none"}, "notes_on_the_results": {"notes": ["Charges from +2 to −2 were calculated, in a supercell of 50 atoms whose images lie 10.4 Å apart. There, at one mean-value k-point, away from Γ, VASP relaxed 18 defect structures with PBEsol, and then, with r²SCAN, the best at each charge that the defect held. A relaxation stops, often at its first step in the second functional, once it is predicted to gain under 4 meV more in the first or 8 meV in the second, and that gain is counted. One that runs out of steps may have up to 50 meV left. The size correction (after Kumagai and Oba) uses a static permittivity of 20 to 22 by axis. Of two sites it is on the one that is lowest at a charge of 0, by 0.12 eV in PBEsol. Its other charges were started only there, and on another site its levels may differ.", "VASP then ran DD-RSH-CAM on two of the defect's structures and on the perfect cell, with the atoms held. Those are the states that were stable in r²SCAN or might become so, and the hybrid hasn't tested any other charge. The valence-band top is the perfect cell's highest level, moved by r²SCAN's step from its k-point to the true top, and the gap of 2.3 eV is DD-RSH-CAM's by our DFT code. DD-RSH-CAM's share of exact exchange falls from 100% at short range to 14% at long range, which is the inverse of the crystal's electronic permittivity, and is half way between at 0.4 Å.", "The defect is neutral at every Fermi level, with no level found in the gap. No positive state was found to be stable in the gap (though the crossing (+2/0) lies only 0.20 eV inside the valence band). No negative state was found to be stable in the gap.", "Counting from the valence-band top, the study from r²SCAN's energies, in HSE06's gap of 1.9 eV, has no level in the gap.", "At a charge of 0, it has 3 Sc at 2.03 to 2.06 Å, where S had 4 Sc at 2.57 to 2.64 Å (of which 1 Sc is now 3.43 Å away), and lies 0.7 Å off the site.", "At a charge of +2, DD-RSH-CAM leaves a force of 0.9 eV/Å, net of any in the perfect cell, on an atom of a localised state that misses being stable by 0.39 eV, so that state might gain up to some tenths of an eV by relaxing.", "Another form of this crystal is 4 meV per atom lower, so this one may be unstable to a distortion that this supercell can't hold."], "on_the_method": {"known_error": "This sort of defect wasn't checked systematically, but donors' levels deeper than 0.1 eV were 0.4 eV from measured ones on average, and anion vacancies' 0.2 eV."}}, "run_times": {"this_property": ["Our DFT code, r²SCAN DFPT permittivity and Born charges with their ground state (10 atoms, 80 k-points, further k-points of its own for the field's response): 30 s on 16 vCPUs (AMD EPYC).", "Our DFT code, RPA@r²SCAN dielectric matrix at one q-point with its ground state (10 atoms, 3 k-points, 888 empty bands, 150 eV screening cutoff): 13 s on 16 vCPUs (AMD EPYC).", "Our DFT code, DD-RSH-CAM single point (10 atoms, 80 k-points): 81 s on 16 vCPUs (AMD EPYC).", "Our DFT code, DD-RSH-CAM's screened stand-in single point with band energies (10 atoms, 80 k-points, bands at 2 k-points): 1.9 min on 16 vCPUs (AMD EPYC).", "Our DFT code, r²SCAN single point (10 atoms, 36 k-points): 8 s on 4 vCPUs (AMD EPYC).", "Our DFT code, HSE06 single point with band energies (10 atoms, 80 k-points, bands at 2 k-points): 86 s on 16 vCPUs (AMD EPYC).", "Our DFT code, r²SCAN single point with band energies (10 atoms, 100 k-points, bands at 4 k-points): 8 s on 4 vCPUs (AMD EPYC).", "Our DFT code, r²SCAN DFPT Γ-point phonons, permittivity and Born charges with their ground state (10 atoms, 80 k-points, further k-points of its own for the field's response): 44 s on 16 vCPUs (AMD EPYC).", "pydefect, finite-size charge corrections, 19 runs: 2 to 3 s each on 4 vCPUs (AMD EPYC), summing to 41 s.", "Its runs, timed or not, include those on the perfect crystal, and the semilocal search for the defect's structures."]}}